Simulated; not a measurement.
{"formula": "C14H18N2O", "space_group": "P-1", "property": "Bader charges", "method": {"name": "r²SCAN+rVV10, with Bader's analysis of the density", "program": "our DFT code", "known_error": "In our tests on over 100 crystals, our DFT code's and VASP's mean charges of an element differed by 0.01 e in the median, and by about 0.3 e at most, in perchlorates, where our DFT code's match a calculation with all the electrons."}, "notes": ["Sites are numbered by element in the order of the structure's list, and are given only where an element's atoms differ by 0.05 e or more.", "A Bader charge is not an oxidation state: in a salt it's usually smaller, and in an alloy it also counts how the atoms share the space.", "Our own script averages the atoms' charges, and gives any maximum of the density on a bond between two like atoms of a non-metal or metalloid to those atoms.", "The remaining notes are on the crystal's structure and ground state.", "In a crystal of molecules, the gap in r²SCAN+rVV10 was typically 35 to 45% narrower than by G₀W₀ in our tests."], "values": {"mean_charges_e": {"C": 0.15, "H": 0.05, "O": -1.24, "N": -0.84}, "charges_of_unlike_sites_e": {"C1": 0.67, "C2": 0.02, "C3": 0.03, "C4": 0.03, "C5": 0.02, "C6": 0.03, "C7": 0.01, "C8": -0.05, "C9": 0.01, "C10": 1.48, "C11": -0.03, "C12": -0.04, "C13": -0.03, "C14": -0.03, "H1": 0.01, "H2": -0.01, "H3": 0.0, "H4": 0.04, "H5": -0.02, "H6": 0.07, "H7": 0.05, "H8": 0.03, "H9": -0.01, "H10": -0.02, "H11": -0.02, "H12": 0.06, "H13": 0.0, "H14": 0.51, "H15": 0.05, "H16": 0.04, "H17": -0.01, "H18": 0.05, "N1": -0.78, "N2": -0.9}, "mean_basin_volumes_Å3": {"C": 9.1, "H": 6.6, "O": 17.2, "N": 12.6}}, "structure": {"cell": {"a": 4.506, "b": 10.692, "c": 12.555, "alpha": 94.95, "beta": 93.28, "gamma": 103.3}, "sites": [["C", "2i", -0.0085, 0.1827, 0.4005], ["C", "2i", 0.0498, 0.3623, 0.8741], ["C", "2i", 0.0948, 0.7095, 0.035], ["C", "2i", 0.0856, 0.8516, 0.05], ["C", "2i", 0.107, 0.7006, 0.2345], ["C", "2i", 0.0995, 0.8431, 0.2514], ["C", "2i", 0.1958, 0.7401, 0.6477], ["C", "2i", 0.2504, 0.6325, 0.5876], ["C", "2i", 0.2376, 0.9167, 0.1588], ["C", "2i", 0.2687, 0.9043, 0.3574], ["C", "2i", 0.3169, 0.7689, 0.7545], ["C", "2i", 0.4224, 0.5554, 0.6332], ["C", "2i", 0.453, 0.4135, 0.2613], ["C", "2i", 0.506, 0.3062, 0.2011], ["H", "2i", 0.0002, 0.3506, 0.7006], ["H", "2i", 0.0173, 0.3358, 0.0429], ["H", "2i", 0.04, 0.4639, 0.8848], ["H", "2i", 0.1376, 0.1483, 0.7455], ["H", "2i", 0.1536, 0.1406, 0.9565], ["H", "2i", 0.1086, 0.2186, 0.4798], ["H", "2i", 0.157, 0.6103, 0.5046], ["H", "2i", 0.2151, 1.0163, 0.1704], ["H", "2i", 0.1969, 0.9035, -0.0141], ["H", "2i", 0.2937, 0.3624, 0.8764], ["H", "2i", 0.3337, 0.7025, 0.0342], ["H", "2i", 0.2685, 0.8507, 0.8013], ["H", "2i", 0.3463, 0.6938, 0.2399], ["H", "2i", 0.3358, 0.0596, 0.4725], ["H", "2i", 0.3135, 0.472, 0.2265], ["H", "2i", 0.4098, 0.2816, 0.1189], ["H", "2i", 0.4833, 0.9198, 0.1619], ["H", "2i", 0.4612, 0.4711, 0.5867], ["O", "2i", 0.4545, 0.8555, 0.4056], ["N", "2i", 0.0223, 0.0771, 0.3503], ["N", "2i", 0.2138, 0.0163, 0.401]], "relaxed_in": "r²SCAN+rVV10", "starting_structure": "a measured one from the Crystallography Open Database"}, "ground_state": {"method": "r²SCAN+rVV10", "program": "our DFT code", "energy_above_hull_meV_per_atom": 147, "magnetic_order": "none"}, "notes_on_the_results": {"notes": ["The remaining notes are on the crystal's structure and ground state.", "Its volume ends 8% smaller than in the measured structure from which it began. The calculation leaves out thermal and zero-point expansion."]}, "run_times": {"this_property": ["Our DFT code, r²SCAN+rVV10 single point with Bader charges (70 atoms, 81 k-points): 54 s on 16 vCPUs (Intel Xeon)."]}}